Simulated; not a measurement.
{"film": "amorphous In–Ga–Zn oxide (In:Ga:Zn = 1:3:6)", "defect": "two H in an oxygen vacancy", "method": "Plane-wave PAW DFT in VASP 6.6.1, with the potentials In_d, Ga_d_GW, Zn, O and H, at 450 eV, in a periodic amorphous cell of about 72 metal atoms, made self-consistent at the one k-point (¼, ¼, ¼). Each run begins with a rough one in PBEsol, which in a charged cell gives a BRMIX warning, as it starts from neutral atoms. Every run is a single point at a structure that r²SCAN relaxed in our DFT code, in a cell that a learned potential had quenched. A defect's structure is a minimum from a search about one site. It needn't be the lowest there, nor its charge the stable one. The cell has one defect for about 100 O, and a uniform background cancels any charge. Its O are matched to the perfect film's by the least movement, which also names any vacant site, and a distance from the defect is from the nearest of that site and its H. r²SCAN and LAK are meta-GGAs, and HSE06 is a screened hybrid. A quadrupole coupling, as NMR sees it, is C_Q = eQV_zz/h, where V_zz is the largest principal value in size of the electric field gradient at the nucleus, with the atoms at rest and no spin. η is that tensor's asymmetry, from 0 to 1, and near 1 the sign of C_Q means little. Q is 2.85783 for ²H, −25.58 for ¹⁷O, 772 for ¹¹⁵In, 107 for ⁷¹Ga and 122 for ⁶⁷Zn, in mb (Pyykkö, Mol. Phys. 116, 1328, 2018), the last good to 8%. The cores are frozen, so their polarisation is left out. The atoms described are any H, any hydroxyl's O, the nearest metal to any H on metal and, where electrons are trapped, the nearby metal or pair of metals whose spheres gain most s electrons in r²SCAN. Beside an H, those must also match the metals that hold the electrons in our DFT code. If that leaves no O or no metal, the most changed one is added, which is that within 4 Å whose 1s level the defect moves most, up or down. In, Ga and Zn count as bonded to O within 2.65, 2.35 and 2.5 Å, and to H within 2.45, 2.2 and 2.25, and H to O within 1.3.", "film's_making": "The film is modelled by 8 cubic, periodic and stoichiometric cells of 154 atoms, with no surface and no hydrogen of their own. A learned potential cooled each from a melt, at 10 K/ps from 1,900 to 700 K, at no pressure. r²SCAN relaxed the cells to zero pressure, though a cube keeps a shear stress of about 1 GPa, and aged them: it put a vacancy (neutral, and +2) or a proton at each O, or a hydride beside each metal atom, relaxed, undid that and relaxed again, and kept any form that was over 0.04 eV lower with no O–O or metal–metal bond. A wider search can still find lower ones. A sputtered or ALD film isn't made so, and its structure may differ.", "known_errors": "Against PySCF's r²SCAN with all electrons in 11 small molecules, the gradients at In, Ga and Zn were on average 10 to 12% too small with the usual potentials, and 2 to 4% with semicore ones, which free the next s and p shells. With either they were about 4% too small at O, and 3% too large at H. In four cells of amorphous InGaZnO₄, semicore potentials raised In's by 10%, Ga's by 9% and Zn's by 4%. No value here is corrected for that. In five defects' cells with the usual potentials, a cutoff of 600 eV or four k-points moved an element's in r²SCAN by under 1% on average. No larger cell was tried, and no second code has repeated a film.", "lab_check": "Against seven measured couplings of Zn, Ga and O in crystalline oxides and hydroxides, r²SCAN's median miss was 20%, which misses our bar of 15%, LAK's 20% and HSE06's 18%. r²SCAN's were 20 to 26% too small at three Ga, 43% at the one Zn, and up to 17% too large at three O. With semicore potentials, which we tried afterwards, its median miss was 18%. We found none at In or H, or in a film.", "series": "Quadrupole couplings: pairs of H in oxygen vacancies in amorphous In–Ga–Zn oxide (In:Ga:Zn = 1:3:6)", "cell": {"name": "cell 1, site 139", "atoms_with_no_defect": "In7 Ga21 Zn42 O84", "side_Å": 12.53, "film's_density_g/cm³": 5.44}, "charge": "0", "hydrogen_is": "two H on metals", "metals_about_the_vacant_site_in_the_perfect_film": "InGaZn", "atoms_within_4_Å_of_the_defect_or_described_below,_by_their_numbers_in_this_cell,_xyz_in_Å": "the vacant site: -0.74 -0.77 0.79; H 153: 0.00 0.00 0.00; H 154: -1.53 -1.09 0.72; Ga 9: 1.22 0.13 0.90; Zn 51: -1.57 -2.81 0.81; In 2: -2.63 -0.48 2.05; O 121: -3.36 -2.57 1.83; O 125: -2.60 0.40 -1.18; O 87: -0.41 1.63 -2.14; O 119: 2.12 1.74 0.44; O 145: -0.17 -3.24 2.03; O 95: 2.58 -1.06 0.45; O 142: 1.10 0.28 2.73; Zn 28: 1.01 2.49 -1.07; Ga 16: -1.89 2.13 -1.11; In 6: -1.39 -0.20 -2.79; O 104: -1.76 -1.13 3.84; O 132: -1.22 2.88 0.44; O 115: -4.52 -0.03 1.50; Zn 37: -0.52 0.40 3.85; O 83: -2.31 -4.06 -0.47; O 81: -2.13 1.49 2.89; Zn 61: -4.16 -0.74 -1.50; O 106: -0.86 -2.17 -2.55; Zn 66: -0.33 -2.57 3.82; Ga 12: 3.14 -1.54 -1.25; Zn 67: -5.26 -1.78 1.36; O 93: -5.02 -2.22 -0.56; O 73: 2.01 -2.76 -1.98", "nuclei": [{"nucleus": "²H of atom 153", "is": "an H on metal", "neighbours_(and_how_many_O_each_metal_has)": "Ga at 1.53 Å (3 O); nearest O at 2.72 and 2.78 Å; H at 2.01 Å", "C_Q_MHz": {"r²SCAN": 0.083, "LAK": 0.087, "HSE06": 0.084}, "η": {"r²SCAN": 0.01, "LAK": 0.01, "HSE06": 0.01}}, {"nucleus": "²H of atom 154", "is": "an H on metal", "neighbours_(and_how_many_O_each_metal_has)": "Zn at 1.72 Å (3 O), In at 1.83 Å (4 O); nearest O at 2.61 and 2.64 Å; H at 2.01 Å", "C_Q_MHz": {"r²SCAN": 0.044, "LAK": 0.045, "HSE06": 0.046}, "η": {"r²SCAN": 0.88, "LAK": 0.89, "HSE06": 0.85}}, {"nucleus": "¹⁷O of atom 142", "is": "the most changed O within 4 Å", "neighbours_(and_how_many_O_each_metal_has)": "Ga at 1.84 Å (3 O), Ga at 1.87 Å (4 O), Zn at 1.97 Å (5 O)", "from_the_defect_Å": 2.88, "in_the_perfect_film": "Ga at 1.89 Å (4 O), Ga at 1.90 Å (4 O), Zn at 2.02 Å (5 O), Zn at 2.15 Å (4 O)", "moved_from_there_Å": 0.15, "in_the_perfect_film_in_r²SCAN": {"C_Q_MHz": -2.02, "η": 0.79}, "C_Q_MHz": {"r²SCAN": 4.43, "LAK": 4.14, "HSE06": 4.63}, "η": {"r²SCAN": 0.57, "LAK": 0.57, "HSE06": 0.6}}, {"nucleus": "⁷¹Ga of atom 9", "is": "the nearest metal to an H on metal", "neighbours": "O at 1.84, 1.86 and 1.90 Å; H at 1.53 Å; nearest metal Zn at 2.99 Å", "from_the_defect_Å": 1.53, "in_the_perfect_film": "O at 1.83, 1.84, 1.89 and 1.92 Å; nearest metal Zn at 2.96 Å", "moved_from_there_Å": 0.44, "in_the_perfect_film_in_r²SCAN": {"C_Q_MHz": 20.9, "η": 0.89}, "C_Q_MHz": {"r²SCAN": -29.3, "LAK": -29.0, "HSE06": -29.8}, "η": {"r²SCAN": 0.38, "LAK": 0.39, "HSE06": 0.39}}, {"nucleus": "⁶⁷Zn of atom 51", "is": "the nearest metal to an H on metal", "neighbours": "O at 1.90, 1.94 and 2.08 Å; H at 1.72 Å; nearest metal In at 2.84 Å", "from_the_defect_Å": 1.72, "in_the_perfect_film": "O at 1.92, 1.98, 2.04 and 2.11 Å; nearest metal In at 2.94 Å", "moved_from_there_Å": 0.3, "in_the_perfect_film_in_r²SCAN": {"C_Q_MHz": 22.3, "η": 0.81}, "C_Q_MHz": {"r²SCAN": 24.3, "LAK": 24.9, "HSE06": 25.2}, "η": {"r²SCAN": 0.63, "LAK": 0.59, "HSE06": 0.64}}], "other_atoms_within_4_Å": {"columns": "the atom (and its neighbours), its distance from the defect in Å, C_Q in MHz in the perfect film in r²SCAN, the same here in r²SCAN, LAK and HSE06, and η here in r²SCAN", "rows": ["In 2 (4 O and 1 H, was 5 O) 1.83 -197 222 223 236 0.78", "O 121 (InGaZn2) 2.61 -3.76 2.89 2.79 2.97 0.72", "O 125 (InGaZn) 2.64 4.53 4.56 4.33 4.74 0.74", "O 87 (InGaZn) 2.72 4.05 4.05 3.78 4.22 0.79", "O 119 (GaZn3) 2.78 -2.56 -0.89 -0.86 -0.90 0.57", "O 145 (Zn3) 2.81 4.51 4.59 4.21 4.79 0.27", "O 95 (Ga2Zn) 2.82 5.14 4.36 4.08 4.50 0.53", "Zn 28 (4 O) 2.89 -14.7 -14.1 -14.2 -14.7 0.40", "Ga 16 (4 O) 3.05 12.4 11.1 11.1 11.2 0.53", "In 6 (5 O) 3.12 240 274 271 290 0.33", "O 104 (InZn3) 3.13 -1.93 -2.08 -1.91 -2.21 0.76", "O 132 (Ga2Zn) 3.16 4.99 4.87 4.50 5.08 0.54", "O 115 (In2Zn) 3.27 4.59 4.36 3.98 4.62 0.78", "Zn 37 (5 O) 3.28 22.8 20.4 20.8 20.9 0.35", "O 83 (GaZn3) 3.30 -1.27 0.78 -0.77 0.83 0.88", "O 81 (In2GaZn) 3.37 5.38 5.01 4.63 5.30 0.08", "Zn 61 (4 O) 3.46 -18.8 -18.5 -18.7 -19.4 0.33", "O 106 (InGaZn) 3.46 5.11 5.35 4.97 5.56 0.42", "Zn 66 (4 O) 3.54 23.8 22.5 22.8 22.9 0.68", "Ga 12 (4 O) 3.72 -15.9 -17.3 -17.3 -18.1 0.68", "Zn 67 (4 O) 3.85 27.6 24.0 24.3 24.5 0.73", "O 93 (GaZn3) 3.89 -2.06 -2.50 -2.42 -2.53 0.81", "O 73 (Ga2Zn) 3.94 5.80 5.76 5.31 5.97 0.58"]}, "run_times": ["r²SCAN ground state, with core levels and field gradients, in VASP, 2 runs (154 to 155 atoms): 408 to 414 s each on 16 vCPUs (Intel Xeon).", "LAK ground state, with core levels and field gradients, in VASP (155 atoms): 572 s on 16 vCPUs (Intel Xeon).", "HSE06 ground state, with core levels and field gradients, in VASP (155 atoms): 2,653 s on 16 vCPUs (Intel Xeon)."]}